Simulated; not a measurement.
{"material": "amorphous SiO₂/largely crystalline HfO₂ with an oxide layer of 50% Ce and 50% Ge", "family": "dipole layers between amorphous silica and largely crystalline hafnia", "design": {"dopant": "Ge", "codopant": "Ce", "share": 50}, "added_cations_1e14_per_cm2": {"Ce": 3.63, "Ge": 3.63}, "method": "Learned potentials made this structure. NEP89 quenched the two films, and PET-MAD relaxed them, and then, with every mass set to 25 u, melted the middle of the stack at 5000 K, held it at 3200 K for 4.5 ps, cooled it to 1400 K in 9 ps and then to 100 K, and relaxed it. r²SCAN at 500 eV (PAW, Γ point, dipole correction) then relaxed it for up to 12 steps, towards 0.12 eV/Å. Atoms tagged 0 stayed where the potentials put them, and those tagged 2 moved as one body. The undoped stacks' and crystalline oxides' values were calculated beforehand in the DFT code, with the same PAW files. A threshold shift is the vacuum step of a blank, which is the same stack with a layer of HfO₂, less this stack's.", "check_against_measurements": "This method missed its check: for six elements, differences between mean shifts were 0.32 V off, where 0.25 was allowed and predicting no change gives 0.44. That supports a large change's direction, and not its size. The other quantities are unchecked. No measured shift was compared for Ce. No measured shift was compared for Ge.", "limits": "There is no silicon channel, gate metal or fixed charge, and the layer was put at the interface by hand. The potentials have no explicit long-range electrostatics. PET-MAD's energies favour large dipoles more than r²SCAN's do, so it probably exaggerates differences between layers. The slab's free faces can set its gap. The melt's height is fixed by an assumed volume for each oxide, which the added thickness mostly repeats.", "note": "This is one small glass. Its step scatters from glass to glass by 0.6 to 1.2 V, depending on the layer, so only the mean of many is a prediction. A state's shares are as the DFT code divides it among the atoms, and another division would give other shares.", "zero_of_the_shifts": "The blank only adds HfO₂ to HfO₂, which should shift nothing, yet its vacuum step lies 0.26 ± 0.05 V from that of the stack with no layer, for an unknown cause. So the zero of these shifts is unsure by about that much, and those from the blank were mostly more negative than the measured ones.", "threshold_shift_of_all_cells_V": {"mean": -0.392, "standard_error": 0.061, "cells": 122, "mean_from_the_stack_with_no_layer": -0.126}, "r2SCAN": {"vacuum_step_hafnia_less_silica_eV": -1.446, "slab_gap_eV": 1.453, "highest_filled_state_shares": {"O": 0.96, "Si": 0.0, "Hf": 0.04, "Ce": 0.0, "Ge": 0.0}, "lowest_empty_state_shares": {"O": 0.05, "Si": 0.0, "Hf": 0.0, "Ce": 0.95, "Ge": 0.0}, "threshold_shift_V": 0.107, "largest_force_left_eV_per_angstrom": 0.393, "dopants": {"Ce": {"effective_coordination_number": 4.64, "oxygen_bond_angstrom": 2.199, "share_of_its_oxygens_on_Si": 0.33, "share_of_its_oxygens_on_Hf": 0.67}, "Ge": {"effective_coordination_number": 3.95, "oxygen_bond_angstrom": 1.742, "share_of_its_oxygens_on_Si": 0.56, "share_of_its_oxygens_on_Hf": 0.31}}, "Si_O_Si_bridges": 37, "oxygens_on_one_Si": 22, "O_O_bonds": 0}, "structure_from_the_learned_potentials": {"cell_angstrom": [10.5, 10.5, 30.0], "elements": "O Si O O O O Si O O O Si O O O Si O O Si O Si O Si O O O Si O Si Si O Si Si O O O O Si O O O O O Si O O O O O Si Si Si Si O O O O O O O O Si O O Si Si Si O O Si O Si O Hf O O O Hf Hf Hf O O O Hf Hf O O O Hf Hf O O Hf O O O O Hf O O Hf Hf Hf O O O O O O Hf O Hf O O O O O Hf O Hf Hf O Hf O Hf O O O O O O Hf O Hf O O O O O Hf Hf O O O O O O Ce Ce Ce O O O Ge Ge O O Ce O O O O O O O Ge O Ge O", "tags": "101011110110010110111010100010111101110000100001001010100100000101101100222222211122122112121111122112221122211121212121212121212211221212111211111111111111111111111111", "positions_angstrom": [[8.985, 6.337, 13.277], [9.276, 6.598, 9.102], [0.217, 10.206, 12.138], [2.996, 5.014, 5.386], [8.856, 3.299, 13.813], [0.796, 7.128, 13.404], [4.615, 6.782, 17.183], [7.15, 3.51, 16.363], [1.563, 6.036, 7.116], [8.724, 6.335, 10.598], [1.837, 0.242, 15.076], [9.256, 2.443, 7.67], [2.486, 1.594, 9.11], [7.716, 2.7, 11.31], [8.118, 1.306, 7.559], [6.466, 0.436, 11.39], [4.752, 3.886, 12.359], [5.619, 5.34, 8.657], [2.824, 0.494, 11.448], [3.295, 9.581, 10.805], [8.57, 0.827, 12.837], [3.418, 9.474, 7.64], [5.308, 2.496, 10.286], [8.483, 7.932, 8.584], [4.689, 0.739, 13.397], [4.455, 5.193, 6.088], [5.246, 6.572, 5.726], [1.819, 4.564, 6.453], [7.949, 2.297, 12.865], [4.248, 5.209, 7.746], [5.569, 10.167, 12.518], [1.737, 2.828, 9.912], [2.883, 0.104, 16.341], [8.625, 1.493, 15.641], [0.328, 7.123, 9.049], [4.657, 9.214, 11.588], [9.261, 9.886, 12.797], [2.964, 3.81, 10.342], [0.644, 3.569, 8.957], [4.739, 2.2, 7.803], [10.146, 8.079, 6.675], [4.772, 8.794, 7.064], [8.246, 7.017, 12.011], [6.522, 4.073, 8.137], [7.016, 1.912, 6.525], [3.622, 9.763, 9.242], [6.17, 6.789, 8.184], [6.212, 9.241, 13.669], [5.922, 2.996, 7.046], [5.887, 7.631, 6.811], [6.716, 1.719, 10.424], [8.675, 8.676, 7.159], [1.656, 1.478, 13.943], [8.685, 10.321, 7.207], [0.933, 2.372, 11.274], [0.257, 4.085, 6.35], [2.465, 3.141, 6.974], [1.815, 8.534, 18.43], [2.119, 8.528, 7.493], [7.323, 1.287, 8.974], [10.026, 3.853, 7.803], [3.101, 0.407, 6.907], [5.366, 3.873, 5.786], [4.525, 3.818, 10.797], [0.922, 7.451, 7.555], [8.458, 3.056, 15.473], [6.668, 6.854, 12.29], [9.201, 5.213, 8.204], [5.282, 1.781, 14.483], [5.233, 5.157, 10.186], [3.167, 1.871, 7.654], [7.318, 8.254, 6.321], [9.836, 2.404, 23.085], [8.481, 9.408, 24.546], [3.23, 5.904, 24.555], [8.48, 5.904, 24.547], [9.848, 5.903, 23.078], [7.179, 4.152, 24.184], [9.848, 9.405, 23.076], [0.994, 5.104, 18.352], [2.217, 8.457, 11.264], [7.472, 0.64, 18.03], [1.934, 7.654, 24.185], [7.185, 7.655, 24.176], [4.47, 6.018, 20.908], [8.422, 0.668, 22.595], [6.031, 2.406, 24.613], [8.796, 7.579, 20.432], [0.142, 4.229, 20.105], [3.172, 4.147, 22.604], [1.979, 3.77, 20.346], [1.926, 0.656, 24.192], [7.158, 6.386, 20.358], [4.211, 2.915, 14.86], [9.644, 2.672, 20.916], [8.132, 6.701, 15.736], [5.504, 7.3, 13.835], [0.778, 2.404, 24.615], [5.701, 4.152, 22.8], [8.979, 10.317, 16.556], [3.891, 4.156, 20.353], [4.596, 5.905, 23.083], [0.452, 4.152, 22.802], [6.04, 5.91, 24.605], [4.558, 9.338, 20.957], [7.203, 1.885, 20.261], [3.184, 7.656, 22.601], [5.7, 0.658, 22.8], [4.584, 2.406, 23.092], [9.452, 7.038, 18.609], [1.374, 10.342, 17.887], [5.76, 5.706, 17.436], [6.041, 9.403, 24.606], [7.256, 9.008, 19.965], [5.711, 7.656, 22.789], [4.846, 7.782, 15.913], [7.179, 0.657, 24.184], [1.881, 3.757, 16.032], [4.595, 9.406, 23.084], [9.759, 7.493, 14.775], [3.222, 2.407, 24.573], [5.571, 7.663, 20.308], [8.423, 4.145, 22.596], [7.639, 3.77, 20.635], [0.789, 5.908, 24.609], [10.27, 8.574, 16.585], [3.23, 9.407, 24.557], [3.696, 3.699, 18.33], [0.452, 0.659, 22.801], [3.171, 0.668, 22.606], [0.706, 7.122, 17.642], [5.93, 3.995, 19.603], [1.927, 4.152, 24.191], [8.472, 2.406, 24.564], [9.879, 0.122, 18.442], [0.463, 7.655, 22.792], [3.069, 6.199, 17.229], [8.436, 7.657, 22.591], [3.705, 0.578, 20.396], [8.383, 0.265, 19.922], [9.626, 9.388, 20.917], [0.788, 9.402, 24.608], [0.525, 0.451, 16.042], [7.345, 9.136, 16.462], [2.423, 4.694, 13.508], [2.054, 0.797, 19.441], [7.912, 5.538, 17.329], [5.503, 9.731, 16.926], [6.022, 2.369, 18.068], [8.642, 8.642, 11.963], [4.793, 0.641, 18.695], [9.333, 9.437, 14.361], [1.389, 0.988, 12.262], [4.095, 4.367, 13.889], [4.426, 2.339, 20.991], [9.55, 4.097, 16.064], [0.623, 4.496, 14.449], [3.679, 7.293, 13.262], [9.927, 5.873, 20.993], [0.535, 6.255, 15.821], [8.734, 4.198, 19.05], [5.641, 1.147, 15.934], [5.173, 5.47, 14.629], [2.042, 9.445, 14.12], [2.159, 8.061, 12.992], [4.822, 7.859, 18.454], [2.436, 4.51, 17.452], [6.618, 2.359, 13.778]]}, "structure_after_r2SCAN": {"cell_angstrom": [10.5, 10.5, 30.0], "elements": "O Si O O O O Si O O O Si O O O Si O O Si O Si O Si O O O Si O Si Si O Si Si O O O O Si O O O O O Si O O O O O Si Si Si Si O O O O O O O O Si O O Si Si Si O O Si O Si O Hf O O O Hf Hf Hf O O O Hf Hf O O O Hf Hf O O Hf O O O O Hf O O Hf Hf Hf O O O O O O Hf O Hf O O O O O Hf O Hf Hf O Hf O Hf O O O O O O Hf O Hf O O O O O Hf Hf O O O O O O Ce Ce Ce O O O Ge Ge O O Ce O O O O O O O Ge O Ge O", "tags": "101011110110010110111010100010111101110000100001001010100100000101101100222222211122122112121111122112221122211121212121212121212211221212111211111111111111111111111111", "positions_angstrom": [[8.547, 6.607, 13.265], [9.276, 6.598, 9.102], [0.366, 10.113, 12.025], [2.996, 5.014, 5.386], [9.088, 3.107, 13.861], [0.754, 7.001, 13.095], [4.997, 6.488, 16.971], [7.538, 3.155, 16.431], [1.563, 6.036, 7.116], [8.761, 6.304, 10.591], [2.118, 0.016, 14.918], [9.256, 2.443, 7.67], [2.486, 1.594, 9.11], [7.815, 2.64, 11.321], [8.118, 1.306, 7.559], [6.48, 0.433, 11.418], [4.741, 3.644, 12.325], [5.619, 5.34, 8.657], [2.958, 0.468, 11.422], [3.379, 9.534, 10.797], [8.75, 0.731, 12.776], [3.418, 9.474, 7.64], [5.368, 2.475, 10.233], [8.483, 7.932, 8.584], [4.757, 0.749, 13.486], [4.455, 5.193, 6.088], [5.246, 6.572, 5.726], [1.819, 4.564, 6.453], [8.131, 2.196, 12.854], [4.248, 5.209, 7.746], [5.608, 10.188, 12.567], [1.749, 2.835, 9.9], [3.226, -0.098, 16.119], [8.838, 1.094, 15.499], [0.328, 7.123, 9.049], [4.69, 9.174, 11.693], [9.416, 9.778, 12.698], [2.986, 3.806, 10.312], [0.644, 3.569, 8.957], [4.739, 2.2, 7.803], [10.146, 8.079, 6.675], [4.772, 8.794, 7.064], [8.128, 7.18, 11.821], [6.522, 4.073, 8.137], [7.016, 1.912, 6.525], [3.622, 9.763, 9.242], [6.17, 6.789, 8.184], [6.257, 9.23, 13.717], [5.922, 2.996, 7.046], [5.887, 7.631, 6.811], [6.764, 1.706, 10.44], [8.675, 8.676, 7.159], [1.822, 1.337, 13.884], [8.685, 10.321, 7.207], [1.0, 2.342, 11.287], [0.257, 4.085, 6.35], [2.465, 3.141, 6.974], [2.315, 8.169, 17.978], [2.119, 8.528, 7.493], [7.323, 1.287, 8.974], [10.026, 3.853, 7.803], [3.101, 0.407, 6.907], [5.366, 3.873, 5.786], [4.55, 3.762, 10.759], [0.922, 7.451, 7.555], [8.79, 2.676, 15.497], [6.52, 7.116, 11.791], [9.201, 5.213, 8.204], [5.501, 1.722, 14.549], [5.239, 5.127, 10.192], [3.167, 1.871, 7.654], [7.318, 8.254, 6.321], [10.502, 1.991, 22.939], [9.148, 8.994, 24.4], [3.897, 5.49, 24.41], [9.147, 5.49, 24.401], [10.515, 5.489, 22.932], [7.846, 3.738, 24.038], [10.515, 8.992, 22.931], [1.568, 4.821, 18.285], [2.315, 8.372, 11.129], [7.884, 0.086, 17.857], [2.6, 7.24, 24.039], [7.852, 7.241, 24.031], [5.125, 5.626, 20.764], [9.089, 0.254, 22.449], [6.698, 1.992, 24.467], [9.404, 7.155, 20.288], [0.788, 3.847, 19.999], [3.839, 3.733, 22.458], [2.641, 3.36, 20.146], [2.593, 0.242, 24.046], [7.741, 6.032, 19.989], [4.616, 2.975, 14.992], [10.302, 2.255, 20.801], [8.759, 5.996, 15.831], [5.534, 7.286, 13.484], [1.445, 1.991, 24.469], [6.368, 3.738, 22.654], [9.364, 9.913, 16.37], [4.551, 3.76, 20.253], [5.263, 5.491, 22.937], [1.119, 3.738, 22.656], [6.707, 5.496, 24.459], [5.154, 8.943, 20.807], [7.826, 1.418, 20.07], [3.851, 7.243, 22.455], [6.367, 0.245, 22.655], [5.251, 1.992, 22.946], [10.014, 6.666, 18.461], [1.852, 10.018, 17.718], [6.126, 5.406, 17.196], [6.708, 8.989, 24.461], [7.818, 8.581, 19.861], [6.378, 7.242, 22.643], [5.076, 7.528, 15.715], [7.846, 0.243, 24.038], [2.282, 3.083, 16.297], [5.262, 8.992, 22.939], [9.934, 7.141, 14.602], [3.889, 1.994, 24.427], [6.118, 7.291, 20.079], [9.09, 3.732, 22.45], [8.318, 3.249, 20.529], [1.456, 5.494, 24.463], [10.588, 8.156, 16.324], [3.896, 8.994, 24.411], [4.374, 3.412, 18.238], [1.119, 0.245, 22.656], [3.838, 0.254, 22.46], [1.149, 6.728, 17.308], [6.634, 3.612, 19.464], [2.594, 3.738, 24.046], [9.139, 1.992, 24.418], [10.345, -0.327, 18.256], [1.13, 7.241, 22.646], [3.504, 5.776, 16.935], [9.102, 7.243, 22.445], [4.232, 0.155, 20.268], [8.947, -0.238, 19.75], [10.235, 8.966, 20.75], [1.455, 8.988, 24.462], [0.835, 0.128, 15.918], [7.752, 8.64, 16.18], [2.72, 4.587, 13.815], [2.529, 0.283, 19.386], [8.251, 5.166, 17.512], [5.946, 9.383, 16.611], [6.504, 1.901, 18.033], [8.67, 8.736, 11.724], [5.23, 0.199, 18.528], [9.562, 9.18, 14.2], [1.494, 0.91, 12.18], [4.426, 4.318, 13.878], [5.075, 1.904, 20.805], [10.024, 3.448, 16.195], [1.064, 3.781, 14.683], [3.665, 7.004, 13.112], [10.563, 5.493, 20.863], [0.888, 5.814, 15.53], [9.401, 3.787, 18.998], [5.92, 0.971, 15.92], [5.682, 5.433, 14.227], [2.269, 9.266, 13.913], [2.193, 7.857, 12.81], [5.275, 7.534, 18.258], [2.995, 4.11, 17.447], [6.81, 2.233, 13.766]]}, "run_times": ["melt and quench of 2 cells with the learned potential PET-MAD, 64 runs (168 atoms): 2,917 to 5,629 s each on 4 vCPUs (AMD EPYC, Intel Xeon).", "r²SCAN relaxation, 128 runs (168 atoms): 474 to 12,619 s each on 16 vCPUs (AMD EPYC, Intel Xeon).", "HSE06 single point, 4 runs (168 atoms): 518 to 1,249 s each on 16 vCPUs (AMD EPYC, Intel Xeon)."]}